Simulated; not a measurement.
{"subject": "GaN with Ca on 1.39% of the Ga sites (6.1×10²⁰ cm⁻³)", "series": ["Dopants on 1.39% of the Ga sites of GaN (6.1×10²⁰ cm⁻³)", "Ca on Ga in GaN"], "host": {"name": "GaN", "space_group": "P6_3mc", "conventional_vectors_ang": {"a": [1.592, 2.757, 0.0], "b": [1.592, -2.757, 0.0], "c": [0.0, 0.0, -5.184]}, "about": "Its lattice was relaxed beforehand in our DFT code, with r²SCAN.", "conduction_edge_at": "Γ", "valence_edge_at": "Γ"}, "cell": {"about": "One neutral dopant in a periodic cell with the undoped lattice, so the dopants form an ordered array, all of them substitutional, with no pairs, clusters or compensating defects. It doesn't show whether so much can be dissolved, or how much of it would be active in a real sample. In particular, one neutral dopant can't form a negative DX centre by taking another's electron.", "formula": "Ga71N72Ca", "nearest_dopants_apart_ang": 11.0, "vectors_ang": [[0.0, 11.029, 0.0], [-9.552, 5.515, 0.0], [0.0, 0.0, 15.553]]}, "structure": {"method": "r²SCAN in VASP 6.6.1 (our patched build), on a k-mesh of 3×3×3, through Γ, with our own optimiser. PBEsol first relaxed 6 starts with no symmetry in a cell of 72 atoms: the dopant on its site, with its neighbours moved out or in, with a bond broken in either of two ways, and shaken. r²SCAN then relaxed the lowest few there, each with the symmetry that it nearly had, and the best once more with no symmetry and a bond stretched. The lowest, and up to three others that might be lower at this concentration, were then relaxed in this cell. A form with less symmetry is taken only if it's lower by about 0.03 eV. In r²SCAN, a dopant whose valence differs from the replaced atom's began with a moment, and unless one is given lost it, or was lower without it. A hybrid's own relaxation, which wasn't run, might trap a carrier that this leaves free.", "site": "Ga site, beside 4 N", "point_group": "3m", "keeps_the_site's_symmetry": true, "dopant's_move_ang": 0.09, "bonds_ang": ["N 2.223", "N 2.223", "N 2.223", "N 2.246"], "moment_bohr_magnetons": 0.75, "the_replaced_atom's_bonds_ang": ["N 1.946", "N 1.946", "N 1.946", "N 1.954"], "atoms_near_the_dopant_ang": ["Ca 0.000 0.000 0.000", "N 0.000 2.127 -0.645", "N -1.842 -1.064 -0.645", "N 1.842 -1.064 -0.645", "N 0.000 0.000 2.246", "N 0.000 0.000 -3.082", "Ga 0.000 1.898 -2.533", "Ga -1.643 -0.949 -2.533", "Ga 1.643 -0.949 -2.533", "Ga -1.605 2.809 0.089", "Ga 3.236 -0.015 0.089", "Ga 1.605 2.809 0.089", "Ga -1.631 -2.795 0.089", "Ga -3.236 -0.015 0.089", "Ga 1.630 -2.795 0.089", "Ga 0.000 1.840 2.716", "Ga -1.594 -0.920 2.716", "Ga 1.594 -0.920 2.716", "N 3.174 1.833 -0.552", "N 0.000 -3.665 -0.552", "N -3.174 1.833 -0.552", "N -1.592 2.763 2.045", "N 3.189 -0.003 2.045", "N 1.592 2.763 2.045", "N -1.597 -2.760 2.045", "N -3.189 -0.003 2.045", "N 1.596 -2.760 2.045"]}, "lattice_strain": {"method": "r²SCAN in VASP 6.6.1 (our patched build): the doped cell's stress, less the undoped cell's and corrected for the plane waves' cutoff and the forces left on its atoms, over the host's stiffness. This is the strain that would free the cell, to first order, averaged over the dopant's orientations. It includes the free carriers' own effect. The bands below are at the undoped lattice, and the gap's further change is the undoped host's under this strain, in r²SCAN.", "known_error": "Against measured lattices, for 17 dopants in Si, Ge, diamond, GaAs, GaSb and two oxides, the median error in the strain over the dopants' density was 0.25 Å³, or 9%, with every sign right, which passed our check. In those oxides, Nb's in SrTiO₃ was 1% too large, and Sn's in In₂O₃ 37% too small. It has no layered host.", "mean_linear_strain_percent": 0.221, "by_axis_percent": {"across c": 0.245, "along c": 0.175}, "linear_strain_over_the_dopants'_density_ang3": 3.63, "gap's_further_change_eV": -0.043}, "bands": {"method": "Each method is a self-consistent run in VASP 6.6.1 (our patched build) on the structure above, with a Gaussian smearing of 0.08 eV and no spin–orbit coupling. Our own script unfolds its orbitals by projecting them on the host's Bloch states. A doped cell's band edge is where most of the weight of the host's edge state has gone, so the dopant's own states may lie in the gap beyond it. Where the dopant splits degenerate states, an edge or valley is the mean of those that fold onto one k-point of the cell. Changes are from the same cell with no dopant, and an edge's own shift is against the mean potential at the cores of the host's atoms beyond the dopant's neighbours. A share on an atom is that of the weight within all the atoms' spheres. Carriers count as free where over half of their orbital (or 35%, if that gives a whole number of them) lies on the host's few states nearest the edge, or nearly all on its nearest dozen, and the edge itself holds some. Two filled orbitals that share one such state evenly count as one. The plane waves reach 430 eV, with the PAW files Ca_sv, Ga_d_GW and N_GW.", "known_error": "Which of a dopant's carriers are bound, and its own levels, weren't checked against measurements, and one dopant in a cell can't be a mixture of charge states. Mo on 6.25% of In₂O₃'s In sites has no free electrons here in HSE06, though measured Mo-doped films have 2 to 5×10²⁰ cm⁻³. In our tests on F in ZnO and Al in Si, a cutoff of 620 eV with finer grids moved the meta-GGAs' change of gap, Fermi level and mass by at most 1%. For Al in 54 atoms of Si, a finer k-mesh moved HSE06's by 3%, 1% and under 1%. The array's shape matters. For 147 dopants in two shapes of cell, scaled to one concentration, r²SCAN's change of gap differed by a median of 0.012 eV (28% of it), and for one in ten by over 0.04 eV, or more than its own size. ", "r²SCAN, a meta-GGA": {"k_mesh": "3×3×3, through Γ", "spin": "It was started with a moment, and the array's moments are all parallel. An edge's level is the two spins' mean.", "outcome": "The dopant mixes so strongly with the host's valence band that its holes are neither clearly free nor clearly bound, so they are given no number, Fermi level or mass.", "moment_bohr_magnetons": {"cell": 0.75, "in_the_dopant's_sphere": 0.02, "in_its_neighbours'": 0.26}, "undoped_gap_eV": 2.326, "conduction_edge": {"shift_eV": 0.049, "weight_kept_percent": 98, "on_the_dopant_percent": 0.1, "minority_spin_over_majority_eV": 0.007}, "valence_edge": {"note": "It isn't well defined, since the dopant spreads its weight over levels that lie well apart.", "split_in_the_minority_spin_between": [{"shift_eV": -0.089, "weight_percent": 32}, {"shift_eV": 0.072, "weight_percent": 64}]}}, "TASK, a meta-GGA made for band gaps": {"k_mesh": "3×3×3, through Γ", "spin": "It was started with a moment, and the array's moments are all parallel. An edge's level is the two spins' mean.", "outcome": "The dopant mixes so strongly with the host's valence band that its holes are neither clearly free nor clearly bound, so they are given no number, Fermi level or mass.", "moment_bohr_magnetons": {"cell": 0.76, "in_the_dopant's_sphere": 0.02, "in_its_neighbours'": 0.28}, "undoped_gap_eV": 2.982, "conduction_edge": {"shift_eV": 0.054, "weight_kept_percent": 98, "on_the_dopant_percent": 0.1, "minority_spin_over_majority_eV": 0.004}, "valence_edge": {"note": "It isn't well defined, since the dopant spreads its weight over levels that lie well apart.", "split_in_the_minority_spin_between": [{"shift_eV": -0.09, "weight_percent": 30}, {"shift_eV": 0.075, "weight_percent": 66}]}}, "LAK, a meta-GGA made for gaps and bonding": {"k_mesh": "3×3×3, through Γ", "spin": "It was started with a moment, and the array's moments are all parallel. An edge's level is the two spins' mean.", "outcome": "The dopant mixes so strongly with the host's valence band that its holes are neither clearly free nor clearly bound, so they are given no number, Fermi level or mass.", "moment_bohr_magnetons": {"cell": 0.77, "in_the_dopant's_sphere": 0.02, "in_its_neighbours'": 0.28}, "undoped_gap_eV": 2.699, "conduction_edge": {"shift_eV": 0.048, "weight_kept_percent": 98, "on_the_dopant_percent": 0.1, "minority_spin_over_majority_eV": 0.007}, "valence_edge": {"note": "It isn't well defined, since the dopant spreads its weight over levels that lie well apart.", "split_in_the_minority_spin_between": [{"shift_eV": -0.084, "weight_percent": 33}, {"shift_eV": 0.074, "weight_percent": 64}]}}, "no_result": {"HSE06": "It wasn't run in this cell."}}, "run_times": ["PBEsol relaxation of a doped cell in VASP, 6 runs (72 atoms): 322 to 546 s each on 8 vCPUs (AMD EPYC).", "r²SCAN relaxation of a doped cell in VASP, 3 runs (72 to 144 atoms): 2,370 to 12,714 s each on 32 vCPUs (AMD EPYC, Intel Xeon).", "r²SCAN bands of the doped cell in VASP (144 atoms): 6,433 s on 32 vCPUs (AMD EPYC).", "r²SCAN bands of the undoped cell in VASP (144 atoms): 2,187 s on 32 vCPUs (Intel Xeon).", "TASK bands of the doped cell in VASP (144 atoms): 5,440 s on 32 vCPUs (AMD EPYC).", "TASK bands of the undoped cell in VASP (144 atoms): 3,183 s on 32 vCPUs (Intel Xeon).", "LAK bands of the doped cell in VASP (144 atoms): 5,017 s on 32 vCPUs (AMD EPYC).", "LAK bands of the undoped cell in VASP (144 atoms): 2,083 s on 32 vCPUs (Intel Xeon).", "r²SCAN stress of the doped cell in VASP (144 atoms): 7,396 s on 32 vCPUs (Intel Xeon).", "r²SCAN stress of the undoped cell in VASP (144 atoms): 1,853 s on 32 vCPUs (AMD EPYC)."]}